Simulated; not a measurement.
{"material": "amorphous SiO₂/largely crystalline HfO₂ with an oxide layer of Ta, at 3.6×10¹⁴ cations/cm²", "family": "thinner and thicker dipole layers between amorphous silica and largely crystalline hafnia", "design": {"dopant": "Ta", "codopant": null, "share": 50, "cations": 4}, "added_cations_1e14_per_cm2": {"Ta": 3.63}, "method": "Learned potentials made this structure. NEP89 quenched the two films, and PET-MAD relaxed them, and then, with every mass set to 25 u, melted the middle of the stack at 5000 K, held it at 3200 K for 4.5 ps, cooled it to 1400 K in 9 ps and then to 100 K, and relaxed it. r²SCAN at 500 eV (PAW, Γ point, dipole correction) then relaxed it for up to 12 steps, towards 0.12 eV/Å. Atoms tagged 0 stayed where the potentials put them, and those tagged 2 moved as one body. The undoped stacks' and crystalline oxides' values were calculated beforehand in the DFT code, with the same PAW files. A threshold shift is the vacuum step of a blank, which is the same stack with a layer of HfO₂, less this stack's. The blank's layer has as many cations as this one. What HSE06 adds to the blank is taken from a blank with eight. No cell was tested for whether bonds still join the silica to the hafnia.", "check_against_measurements": "At this dose the method failed its check. With La, Al and Y, mean shifts from the blank were 0.165 V off, where predicting no shift gives 0.166, though the three came out in the measured order. From the stack with no layer, which wasn't the check's zero, they were 0.05 V off. The measured values were interpolated or scaled from other doses, and the other elements and quantities are unchecked at this one. Measured with Ta alone, in other stacks: about +0.1 V from a cap of unknown dose (Sato et al., VLSI Symposium 2008).", "limits": "There is no silicon channel, gate metal or fixed charge, and the layer was put at the interface by hand. The potentials have no explicit long-range electrostatics. PET-MAD's energies favour large dipoles more than r²SCAN's do, so it probably exaggerates differences between layers. The slab's free faces can set its gap. The melt's height is fixed by an assumed volume for each oxide, which the added thickness mostly repeats.", "note": "This is one small glass. Its step scatters from glass to glass by 0.6 to 1.2 V, depending on the layer, so only the mean of many is a prediction. A state's shares are as the DFT code divides it among the atoms, and another division would give other shares.", "zero_of_the_shifts": "The blank only adds HfO₂ to HfO₂, which should shift nothing, yet its vacuum step lies 0.21 ± 0.05 V from that of the stack with no layer, for an unknown cause. So the zero of these shifts is unsure by about that much, and those from the blank were mostly more negative than the measured ones.", "threshold_shift_of_all_cells_V": {"mean": -0.264, "standard_error": 0.068, "cells": 128, "mean_from_the_stack_with_no_layer": -0.051}, "r2SCAN": {"vacuum_step_hafnia_less_silica_eV": -1.167, "slab_gap_eV": 3.985, "highest_filled_state_shares": {"O": 0.95, "Si": 0.0, "Hf": 0.05, "Ta": 0.0}, "lowest_empty_state_shares": {"O": 0.36, "Si": 0.01, "Hf": 0.19, "Ta": 0.44}, "threshold_shift_V": -0.913, "largest_force_left_eV_per_angstrom": 0.12, "dopants": {"Ta": {"effective_coordination_number": 4.82, "oxygen_bond_angstrom": 1.92, "share_of_its_oxygens_on_Si": 0.35, "share_of_its_oxygens_on_Hf": 0.59}}, "Si_O_Si_bridges": 42, "oxygens_on_one_Si": 12, "O_O_bonds": 0}, "structure_from_the_learned_potentials": {"cell_angstrom": [10.5, 10.5, 28.0], "elements": "O O O O O Si O Si O O O O Si O Si O Si O Si O O O O Si O Si Si Si O Si O O O Si O Si Si O Si Si O O Si O O Si O Si O O O O O O O Si Si O O O O Si O O O O O O Si O O Si O Hf O O O O Hf Hf O O Hf O O Hf O O Hf O Hf O O O O O Hf O Hf O O O O O O O Hf O O O Hf Hf Hf O O Hf O Hf Hf O O O Hf Hf Hf O O O O O O Hf Hf Hf O O Hf O O O O O O Hf Ta Ta O O O O O O O Ta O O O Ta", "tags": "00010111010101100110000000010110111000000010110111001100010111111011110112222121121122112121222212112222122121122112121222111122211211121111121211111111111111", "positions_angstrom": [[1.98, 3.914, 7.972], [7.871, 2.614, 8.089], [5.545, 5.747, 6.593], [5.241, 7.985, 10.526], [4.013, 0.08, 6.013], [2.252, 8.66, 11.513], [3.132, 2.984, 10.454], [2.064, 5.832, 10.725], [9.98, 6.447, 5.212], [6.608, 3.476, 13.023], [4.756, 4.007, 8.361], [5.934, 9.006, 12.884], [0.583, 4.335, 8.701], [7.074, 9.674, 9.874], [4.993, 7.915, 12.136], [0.914, 9.46, 8.951], [7.845, 2.907, 6.474], [1.11, 2.83, 12.39], [2.052, 10.483, 9.513], [8.814, 4.104, 5.953], [8.344, 1.584, 5.639], [6.611, 7.559, 8.27], [1.002, 4.284, 5.558], [5.262, 9.753, 6.629], [1.362, 9.98, 6.437], [8.335, 0.04, 6.161], [10.143, 5.045, 6.052], [2.302, 2.09, 11.538], [5.351, 8.254, 6.006], [3.773, 4.954, 15.417], [1.058, 9.507, 12.137], [2.798, 0.661, 8.265], [1.588, 7.348, 10.848], [8.026, 0.018, 10.863], [10.325, 0.627, 14.051], [9.176, 7.733, 5.85], [5.084, 4.227, 6.792], [10.095, 8.07, 7.147], [2.203, 3.553, 6.383], [0.196, 9.522, 7.502], [6.27, 3.27, 6.224], [4.989, 9.603, 8.216], [3.05, 1.002, 14.35], [9.394, 0.018, 7.416], [8.994, 0.933, 9.935], [4.073, 4.191, 9.826], [2.123, 1.965, 6.078], [4.315, 5.056, 12.522], [8.451, 9.117, 14.53], [5.002, 4.414, 11.161], [6.756, 10.362, 6.5], [8.835, 9.25, 5.232], [5.186, 6.425, 12.736], [8.838, 9.564, 11.881], [10.26, 2.956, 8.874], [2.582, 0.539, 6.666], [6.294, 7.138, 6.723], [3.022, 9.539, 10.383], [7.734, 7.048, 6.042], [2.738, 9.95, 14.628], [8.147, 3.29, 10.628], [7.62, 2.692, 12.051], [9.173, 2.535, 15.749], [2.736, 5.366, 12.127], [1.51, 1.098, 10.539], [10.331, 5.324, 7.654], [7.191, 1.133, 11.749], [0.795, 4.989, 10.161], [8.818, 2.445, 9.387], [4.129, 1.494, 15.478], [3.7, 4.014, 5.975], [5.943, 8.709, 9.242], [2.118, 2.738, 18.99], [1.95, 7.461, 21.261], [5.447, 0.778, 22.788], [0.199, 1.091, 20.962], [5.446, 3.585, 22.726], [6.87, 1.168, 14.522], [8.95, 2.211, 21.256], [5.505, 0.842, 16.983], [0.093, 6.145, 17.47], [1.947, 0.778, 22.784], [3.844, 4.083, 18.751], [5.567, 9.64, 15.755], [5.451, 8.838, 22.735], [5.451, 7.462, 21.265], [1.05, 8.65, 16.787], [8.123, 4.968, 15.434], [3.7, 10.127, 22.36], [8.783, 4.52, 18.045], [0.201, 10.129, 22.358], [5.325, 2.494, 19.065], [3.699, 1.092, 20.968], [8.95, 6.026, 22.786], [5.445, 6.024, 22.788], [7.204, 8.87, 20.783], [2.218, 8.127, 15.384], [0.199, 6.344, 20.966], [9.259, 1.173, 17.461], [5.627, 5.076, 18.487], [1.948, 6.025, 22.782], [3.699, 6.345, 20.966], [1.946, 3.585, 22.721], [7.199, 6.346, 20.973], [5.318, 7.682, 19.165], [3.693, 3.615, 20.771], [0.197, 4.874, 22.35], [9.407, 9.835, 18.411], [0.199, 8.865, 20.78], [6.569, 2.75, 16.783], [2.218, 1.912, 17.034], [3.696, 4.875, 22.352], [5.448, 2.21, 21.259], [0.565, 3.536, 17.188], [2.687, 6.138, 15.286], [7.201, 10.128, 22.364], [3.453, 0.452, 17.755], [1.948, 2.21, 21.252], [7.474, 9.075, 18.576], [1.953, 8.836, 22.73], [8.948, 3.586, 22.725], [0.194, 3.616, 20.768], [0.636, 4.51, 18.891], [5.537, 6.833, 17.302], [0.154, 8.195, 18.461], [0.664, 0.842, 17.189], [7.198, 3.619, 20.773], [7.2, 1.096, 20.975], [8.951, 8.837, 22.738], [8.888, 2.732, 13.133], [3.855, 7.974, 16.986], [7.198, 4.876, 22.357], [7.088, 3.598, 18.615], [3.768, 9.092, 18.664], [8.868, 7.531, 19.222], [8.954, 0.779, 22.785], [7.356, 3.162, 14.9], [2.341, 5.358, 19.004], [3.398, 3.874, 16.695], [5.623, 10.102, 18.614], [2.008, 8.066, 19.217], [3.708, 8.868, 20.778], [3.244, 5.588, 9.637], [8.951, 7.464, 21.266], [6.752, 9.846, 14.385], [10.089, 9.429, 13.39], [3.44, 8.242, 12.533], [0.533, 8.048, 14.224], [0.23, 4.356, 14.696], [5.216, 5.555, 15.825], [4.089, 4.261, 13.94], [7.508, 0.224, 17.122], [3.198, 1.378, 12.742], [9.756, 4.807, 16.339], [7.189, 7.794, 17.122], [1.81, 2.008, 14.91], [8.695, 2.188, 19.078], [0.124, 2.611, 13.988]]}, "structure_after_r2SCAN": {"cell_angstrom": [10.5, 10.5, 28.0], "elements": "O O O O O Si O Si O O O O Si O Si O Si O Si O O O O Si O Si Si Si O Si O O O Si O Si Si O Si Si O O Si O O Si O Si O O O O O O O Si Si O O O O Si O O O O O O Si O O Si O Hf O O O O Hf Hf O O Hf O O Hf O O Hf O Hf O O O O O Hf O Hf O O O O O O O Hf O O O Hf Hf Hf O O Hf O Hf Hf O O O Hf Hf Hf O O O O O O Hf Hf Hf O O Hf O O O O O O Hf Ta Ta O O O O O O O Ta O O O Ta", "tags": "00010111010101100110000000010110111000000010110111001100010111111011110112222121121122112121222212112222122121122112121222111122211211121111121211111111111111", "positions_angstrom": [[1.98, 3.914, 7.972], [7.871, 2.614, 8.089], [5.545, 5.747, 6.593], [5.223, 7.99, 10.478], [4.013, 0.08, 6.013], [2.303, 8.689, 11.492], [3.151, 3.059, 10.355], [2.085, 5.878, 10.69], [9.98, 6.447, 5.212], [6.694, 3.54, 12.946], [4.756, 4.007, 8.361], [5.974, 9.125, 12.742], [0.583, 4.335, 8.701], [7.079, 9.689, 9.891], [5.04, 7.986, 12.09], [0.914, 9.46, 8.951], [7.845, 2.907, 6.474], [1.176, 2.908, 12.272], [2.057, 10.482, 9.504], [8.814, 4.104, 5.953], [8.344, 1.584, 5.639], [6.611, 7.559, 8.27], [1.002, 4.284, 5.558], [5.262, 9.753, 6.629], [1.362, 9.98, 6.437], [8.335, 0.04, 6.161], [10.143, 5.045, 6.052], [2.352, 2.162, 11.432], [5.351, 8.254, 6.006], [4.036, 5.147, 15.282], [1.151, 9.601, 12.093], [2.798, 0.661, 8.265], [1.6, 7.388, 10.85], [8.11, -0.037, 10.859], [10.444, 0.745, 13.981], [9.176, 7.733, 5.85], [5.084, 4.227, 6.792], [10.095, 8.07, 7.147], [2.203, 3.553, 6.383], [0.196, 9.522, 7.502], [6.27, 3.27, 6.224], [4.989, 9.603, 8.216], [3.236, 1.179, 14.188], [9.394, 0.018, 7.416], [9.01, 0.918, 9.916], [4.085, 4.27, 9.789], [2.123, 1.965, 6.078], [4.398, 5.147, 12.439], [8.506, 9.318, 14.406], [5.054, 4.494, 11.083], [6.756, 10.362, 6.5], [8.835, 9.25, 5.232], [5.28, 6.503, 12.679], [8.976, 9.496, 11.797], [10.26, 2.956, 8.874], [2.582, 0.539, 6.666], [6.294, 7.138, 6.723], [3.059, 9.55, 10.346], [7.734, 7.048, 6.042], [2.966, 10.124, 14.454], [8.12, 3.235, 10.59], [7.716, 2.693, 12.057], [9.424, 2.802, 15.619], [2.81, 5.424, 12.069], [1.542, 1.136, 10.489], [10.331, 5.324, 7.654], [7.364, 1.048, 11.919], [0.818, 5.017, 10.144], [8.827, 2.423, 9.363], [4.332, 1.7, 15.271], [3.7, 4.014, 5.975], [5.955, 8.721, 9.23], [2.441, 3.036, 18.804], [2.302, 7.782, 21.058], [5.799, 1.1, 22.586], [0.551, 1.413, 20.759], [5.798, 3.907, 22.523], [7.01, 1.451, 14.607], [9.302, 2.532, 21.053], [5.846, 1.095, 16.697], [0.434, 6.453, 17.239], [2.299, 1.1, 22.581], [4.193, 4.355, 18.567], [5.834, 9.842, 15.509], [5.803, 9.16, 22.532], [5.802, 7.784, 21.062], [1.395, 8.982, 16.639], [8.434, 5.262, 15.206], [4.052, 10.448, 22.157], [9.107, 4.833, 17.822], [0.553, 10.45, 22.155], [5.68, 2.82, 18.923], [4.051, 1.414, 20.765], [9.302, 6.347, 22.583], [5.796, 6.346, 22.585], [7.555, 9.192, 20.58], [2.487, 8.322, 15.24], [0.551, 6.666, 20.763], [9.556, 1.433, 17.307], [5.955, 5.378, 18.284], [2.3, 6.346, 22.579], [4.051, 6.667, 20.763], [2.298, 3.907, 22.518], [7.55, 6.668, 20.77], [5.672, 7.975, 18.935], [4.044, 3.936, 20.568], [0.548, 5.196, 22.148], [9.711, 10.107, 18.236], [0.551, 9.187, 20.577], [6.842, 3.058, 16.653], [2.529, 2.165, 16.866], [4.047, 5.196, 22.149], [5.8, 2.532, 21.056], [0.901, 3.859, 16.957], [2.949, 6.327, 15.164], [7.552, 10.45, 22.161], [3.773, 0.722, 17.568], [2.3, 2.532, 21.05], [7.77, 9.327, 18.362], [2.304, 9.158, 22.527], [9.3, 3.908, 22.522], [0.546, 3.938, 20.565], [0.994, 4.802, 18.671], [5.844, 7.099, 17.071], [0.484, 8.499, 18.292], [0.963, 1.133, 17.077], [7.549, 3.941, 20.57], [7.551, 1.417, 20.772], [9.303, 9.159, 22.535], [9.007, 2.87, 13.067], [4.156, 8.228, 16.765], [7.549, 5.197, 22.154], [7.425, 3.916, 18.442], [4.094, 9.371, 18.449], [9.202, 7.801, 19.018], [9.306, 1.101, 22.582], [7.577, 3.479, 14.789], [2.697, 5.649, 18.772], [3.712, 4.074, 16.542], [5.934, 10.377, 18.356], [2.351, 8.337, 19.021], [4.06, 9.19, 20.576], [3.252, 5.664, 9.58], [9.302, 7.786, 21.063], [6.901, 10.155, 14.086], [10.213, 9.523, 13.366], [3.48, 8.267, 12.525], [0.664, 8.18, 14.228], [0.461, 4.552, 14.462], [5.502, 5.749, 15.624], [4.237, 4.358, 13.853], [7.82, 0.481, 16.968], [3.34, 1.512, 12.578], [10.072, 5.12, 16.131], [7.495, 8.044, 16.899], [1.989, 2.163, 14.754], [9.042, 2.512, 18.883], [0.276, 2.763, 13.924]]}, "run_times": ["melt and quench of 2 cells with the learned potential PET-MAD, 64 runs (158 atoms): 1,997 to 5,531 s each on 4 vCPUs (AMD EPYC, Intel Xeon).", "r²SCAN relaxation, 128 runs (158 atoms): 118 to 1,079 s each on 16 vCPUs (AMD EPYC, Intel Xeon).", "HSE06 single point, 4 runs (158 atoms): 459 to 984 s each on 16 vCPUs (AMD EPYC, Intel Xeon)."]}